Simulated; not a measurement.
{"formula": "Mg2IrBi", "space_group": "P4/mmm", "property": "orbital make-up of the electronic states", "method": {"name": "r²SCAN, with Löwdin's projections of the states", "program": "our DFT code", "known_error": "In our tests on 61 crystals, our DFT code and VASP agreed within 0.05 eV on a centre and 1 point on a share nine times in ten, but another choice of orbitals often changes a share by 10 to 60% of itself, and typically moves a centre by 0.1 eV, or by 0.3 for an early metal's d and 0.7 for a metal's p."}, "notes": ["Our DFT code projects the states on free atoms' orbitals, made orthogonal by Löwdin's method, and our own script averages over energy, so counts and shares are approximate.", "A shell's centre is the mean energy of the middle 80% of its filled states, over all its element's atoms, and its marks are the means around their 10% and 90% points. Its count includes its share of the bonds, so a formally empty shell has one too.", "Energies are from the Fermi level, and states are counted down to −12 eV, or −17 for Bi 6s and Bi 6p. A shell may have gaps between its marks, so its centre is a mean and needn't be a level. Weight in a distant band can pull a mark far out, and the centre too.", "Densities of states are of both spins, and are converged to about 5%, except beside narrow peaks and in dips. Those at the Fermi level are averaged over about 0.1 eV, so beside a steep edge they take in its tail.", "The rest of the states lies in shells that aren't named, such as most elements' outer s, or in no orbital, as between the atoms. Most metals' empty p shells aren't projected on, so their neighbours' counts and shares take in part of that weight.", "These states are calculated without spin–orbit coupling, which would split Bi 6p and Ir 5d."], "structure": {"cell": {"a": 3.192, "c": 8.074}, "sites": [["Mg", "2g", 0, 0, 0.1801], ["Ir", "1c", 0.5, 0.5, 0], ["Bi", "1d", 0.5, 0.5, 0.5]], "relaxed_in": "r²SCAN", "starting_structure": "a calculated one from the Alexandria database"}, "values": {"filled_shells": {"Ir 5d": {"electrons_per_atom": 8.7, "centre_eV": -2.04, "lower_mark_eV": -3.6, "upper_mark_eV": -0.8}, "Bi 6s": {"electrons_per_atom": 1.9, "centre_eV": -11.03, "lower_mark_eV": -13.0, "upper_mark_eV": -5.5}, "Bi 6p": {"electrons_per_atom": 3.7, "centre_eV": -3.05, "lower_mark_eV": -6.8, "upper_mark_eV": -0.6}}, "states_at_the_fermi_level_per_eV_per_atom": 0.33, "mean_states_per_eV_per_atom_in_ranges_from_the_fermi_level": {"−1.5 to 0 eV": 0.79, "−0.3 to 0 eV": 0.37, "0 to 0.3 eV": 0.28, "0 to 1.5 eV": 0.27}, "shares_at_the_fermi_level_percent": {"Bi 6p": 39, "Ir 5d": 25, "Bi 6s": 3, "the rest": 33}, "states_at_the_fermi_level_per_eV_per_atom_of_its_element": {"Ir 5d": 0.33, "Bi 6s": 0.04, "Bi 6p": 0.52}}, "ground_state": {"method": "r²SCAN", "program": "our DFT code", "energy_above_hull_meV_per_atom": 95, "magnetic_order": "none"}, "notes_on_the_results": {"notes": ["Within 1.5 eV of the Fermi level the density of states, per eV and atom and averaged over about 0.1 eV, is highest (1.24) at −1.05 eV. It stays above half of that from −1.93 to −0.68 eV, which reaches beyond those 1.5 eV. Within 1.5 eV of the Fermi level it is lowest (0.23) at +1.00 eV."]}, "run_times": {"this_property": ["Our DFT code, r²SCAN single point with density of states (4 atoms, 605 k-points, 3,528-point k-mesh for the density of states): 21 s on 4 vCPUs (AMD EPYC)."]}}